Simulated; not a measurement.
{"formula": "HfZrO4", "space_group": "P2_1", "property": "quasiparticle band gap", "method": {"name": "G₀W₀ from r²SCAN, without phonons or spin–orbit coupling, but for the values that name the coupling", "program": "dft", "known_error": "In our tests on 47 oxides of early transition metals, G₀W₀ from r²SCAN was nearly always too wide: by 0.3 eV on average against ten band gaps, and by 1.2 against 37 edges of absorption. With Ti, V or Cr that is probably partly because our basis is incomplete."}, "notes": ["For the gap with spin–orbit coupling, each band edge is moved as the coupling moves it in r²SCAN.", "Excitons absorb light below this gap: by some tens of meV in a covalent semiconductor, by up to several tenths of an eV in an oxide, and by 1 to 4 eV where molecular ions or separate groups, such as NO₂⁻ or VO₄³⁻, hold them.", "The DFT code gives the quasiparticle levels, and our own scripts extrapolate them in plane waves and k-points and interpolate them onto a denser mesh of k-points.", "Coordinates of k are in the reciprocal axes of the conventional cell."], "structure": {"cell": {"a": 5.051, "b": 5.078, "c": 5.267, "beta": 90.03}, "sites": [["Hf", "2a", 0.2324, 0, 0.032], ["Zr", "2a", 0.2341, 0.5011, 0.4687], ["O", "2a", 0.0367, 0.2498, 0.7327], ["O", "2a", 0.0386, 0.7501, 0.7709], ["O", "2a", 0.428, 0.1387, 0.3662], ["O", "2a", 0.4338, 0.6433, 0.133]], "relaxed_in": "r²SCAN", "starting_structure": "an ordered model of a disordered alloy, made by putting other elements into a structure from the Materials Project or the Crystallography Open Database and relaxing it with the learned potential PET-OMat"}, "values": {"band_gap_eV": 6.09, "gap_type": "indirect", "valence_top_at": "Γ", "conduction_bottom_at": "near k = (0.44, 0.35, 0.28)", "least_direct_gap_eV": 6.25, "least_direct_gap_at": "zone-boundary point k = (0.5, 0, 0)", "numerical_error_eV": 0.08, "quasiparticle_weight_at_valence_top": 0.77, "quasiparticle_weight_at_conduction_bottom": 0.82, "gap_between_the_same_states_in_r²SCAN_eV": 4.59, "gap_between_the_same_states_with_bare_exchange_eV": 15.2, "band_gap_with_spin_orbit_eV": 6.06, "least_direct_gap_with_spin_orbit_eV": 6.23}, "ground_state": {"method": "r²SCAN", "program": "dft", "energy_above_hull_meV_per_atom": 19, "band_gap_eV": 4.59, "band_gap_with_spin_orbit_eV": 4.56, "magnetic_order": "none"}, "notes_on_the_results": {"notes": ["On 32 k-points, with the screening and the empty bands cut off at 100 eV, G₀W₀'s gap is an unconverged 5.74 eV. Extrapolating the mesh, from 16 and 32 points, changes that by 0.00 eV. Extrapolating the basis, by runs with harder PAW files and cutoffs of up to 260 eV on a coarser mesh, and by a remainder that is fitted to higher cutoffs in small cells, changes it by +0.35 eV. An edge lies between the mesh's points, where the correction is interpolated. The numerical error is about ±0.08 eV, mostly from the basis."]}, "run_times": {"this_property": ["G₀W₀@r²SCAN quasiparticle energies with their ground state, 6 runs (12 atoms): from 8 s (4 k-points, 369 bands, 100 eV screening cutoff) to 63 s (32 k-points, 369 bands, 100 eV screening cutoff) on 4 vCPUs (AMD EPYC), summing to 2.9 min.", "r²SCAN single point with band energies, 2 runs (12 atoms, 90 k-points): 9 s (bands at 9 k-points) and 9 s (bands at 3 k-points) on 4 vCPUs (AMD EPYC).", "r²SCAN+SOC single point with band energies (12 atoms, 90 k-points, with a search for the band edges over many further k-points): 24 s on 16 vCPUs (AMD EPYC).", "Together these used 19 vCPU-minutes."]}}